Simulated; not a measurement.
{"formula": "AgPdSnSe4", "space_group": "Imma", "property": "band gap", "method": {"name": "HSE06, without phonons or spin–orbit coupling, but for the values that name the coupling", "program": "dft", "known_error": "In our tests HSE06 closed several narrow gaps, of up to 0.3 eV, and an optical one of 0.75 eV. A zero can also be false where the real crystal has a lower symmetry."}, "notes": ["The calculation keeps the crystal's symmetry, so it could miss a gap that needs orbitals or charges to order, or atoms to pair."], "values": {"band_gap_eV": 0.0, "band_gap_with_spin_orbit_eV": 0.0}, "structure": {"cell": {"a": 7.866, "b": 7.936, "c": 10.76}, "sites": [["Ag", "4e", 0, 0.25, 0.6419], ["Pd", "4c", 0.25, 0.25, 0.25], ["Sn", "4a", 0, 0, 0], ["Se", "8h", 0, 0.0357, 0.2472], ["Se", "8i", 0.2392, 0.25, 0.0133]], "relaxed_in": "r²SCAN", "starting_structure": "a calculated one from the Alexandria database"}, "ground_state": {"method": "r²SCAN", "program": "dft", "energy_above_hull_meV_per_atom": 8, "band_gap_eV": 0.0, "band_gap_with_spin_orbit_eV": 0.0, "magnetic_order": "none"}, "notes_on_the_results": {"notes": ["When HSE06 is made self-consistent with spin–orbit coupling, there is still no gap."]}, "run_times": {"this_property": ["HSE06 single point with band energies (14 atoms, 48 k-points, bands at 5 k-points): 51 s on 16 vCPUs (Intel Xeon).", "HSE06 single point (14 atoms, 48 k-points): 30 s on 16 vCPUs (AMD EPYC).", "r²SCAN+SOC single point with band energies (14 atoms, 75 k-points, with a search for the band edges over many further k-points): 43 s on 16 vCPUs (Intel Xeon).", "HSE06+SOC single point with band energies (14 atoms, 48 k-points, bands at 3 k-points): 6.0 min on 16 vCPUs (AMD EPYC).", "Together these used 2.2 vCPU-hours."]}}